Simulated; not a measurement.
{"formula": "Bi7Ta3O18", "space_group": "P1", "property": "doping limits", "method": {"name": "r²SCAN supercells of the charged native defects, at one k-point, corrected for their size, and set against HSE06's band edges", "program": "VASP 6.6.1, with our DFT code for the band edges and the permittivity, and pydefect 0.10.1 for the correction", "known_error": "Where two crystals' limits differed by 0.75 eV or more, the one with the lower value had reached the higher measured carrier density in 26 of 26 p-type pairs, mostly against three oxides, and 36 of 47 n-type ones, and in wide gaps the limits can be too hopeful by 0.7 eV or more."}, "notes": ["A limit is the Fermi level at which the first of these native defects costs nothing, and says nothing of whether a dopant dissolves or is shallow.", "The remaining notes are on the crystal's structure and ground state.", "With spin–orbit coupling a gap in r²SCAN is usually too narrow, so it needn't be nearer the real one than the gap without."], "caution": "Some of these results are doubtful; see the notes after them.", "structure": {"cell": {"a": 6.655, "b": 7.613, "c": 16.687, "alpha": 103.15, "beta": 94.23, "gamma": 90.06}, "sites": [["Bi", "1a", 0, 0, 0], ["Bi", "1a", 0.0025, 0.4811, 0.9764], ["Bi", "1a", 0.132, 0.0336, 0.5845], ["Bi", "1a", 0.1297, 0.5413, 0.6197], ["Bi", "1a", 0.2998, 0.9045, 0.7992], ["Bi", "1a", 0.3573, 0.3889, 0.7959], ["Bi", "1a", 0.4681, 0.7556, 0.016], ["Bi", "1a", 0.4751, 0.2534, 0.0173], ["Bi", "1a", 0.6162, 0.8046, 0.616], ["Bi", "1a", 0.6292, 0.2927, 0.5884], ["Bi", "1a", 0.669, 0.0984, 0.2009], ["Bi", "1a", 0.7206, 0.5939, 0.1897], ["Bi", "1a", 0.9013, 0.7033, 0.4116], ["Bi", "1a", 0.9587, 0.2159, 0.4048], ["Ta", "1a", 0.1915, 0.8427, 0.188], ["Ta", "1a", 0.1952, 0.341, 0.1902], ["Ta", "1a", 0.418, 0.4611, 0.4167], ["Ta", "1a", 0.4237, 0.9566, 0.4119], ["Ta", "1a", 0.828, 0.6462, 0.7936], ["Ta", "1a", 0.8334, 0.1417, 0.7908], ["O", "1a", 0.1228, 0.579, 0.7598], ["O", "1a", 0.1276, 0.1781, 0.7781], ["O", "1a", 0.1179, 0.505, 0.434], ["O", "1a", 0.1239, 0.9272, 0.4443], ["O", "1a", 0.1348, 0.5978, 0.2007], ["O", "1a", 0.1625, 0.3143, 0.0606], ["O", "1a", 0.1655, 0.739, 0.0616], ["O", "1a", 0.2421, 0.0777, 0.1605], ["O", "1a", 0.2882, 0.8222, 0.6656], ["O", "1a", 0.303, 0.9275, 0.2993], ["O", "1a", 0.3086, 0.9812, 0.9652], ["O", "1a", 0.3179, 0.3677, 0.2978], ["O", "1a", 0.316, 0.4717, 0.9347], ["O", "1a", 0.333, 0.3243, 0.6473], ["O", "1a", 0.3575, 0.2192, 0.4375], ["O", "1a", 0.4568, 0.9779, 0.5372], ["O", "1a", 0.4601, 0.563, 0.5369], ["O", "1a", 0.4711, 0.6983, 0.3952], ["O", "1a", 0.4912, 0.3664, 0.156], ["O", "1a", 0.4913, 0.7872, 0.1577], ["O", "1a", 0.5472, 0.1005, 0.8026], ["O", "1a", 0.553, 0.7032, 0.8035], ["O", "1a", 0.6449, 0.0378, 0.0725], ["O", "1a", 0.6947, 0.0068, 0.4012], ["O", "1a", 0.6992, 0.4034, 0.4058], ["O", "1a", 0.7378, 0.5294, 0.0644], ["O", "1a", 0.7766, 0.5397, 0.6687], ["O", "1a", 0.7744, 0.1382, 0.6723], ["O", "1a", 0.798, 0.41, 0.8208], ["O", "1a", 0.8812, 0.7813, 0.5385], ["O", "1a", 0.8872, 0.8817, 0.764], ["O", "1a", 0.9038, 0.1604, 0.912], ["O", "1a", 0.9113, 0.8939, 0.197], ["O", "1a", 0.9153, 0.2987, 0.2016], ["O", "1a", 0.9311, 0.7474, 0.9066], ["O", "1a", 0.9693, 0.2572, 0.533]], "relaxed_in": "r²SCAN", "starting_structure": "a measured one from the Crystallography Open Database"}, "values": {"host_band_gap_eV": 3.66, "p_type_limit_above_valence_band_eV": null, "n_type_limit_below_conduction_band_eV": null, "growth_for_these_limits": "the best for each doping"}, "ground_state": {"method": "r²SCAN", "program": "our DFT code", "energy_above_hull_meV_per_atom": 3, "magnetic_order": "none"}, "notes_on_the_results": {"notes": ["The limits are from vacancies of Bi, Ta and O; interstitial Bi, Ta and O; the antisites O on Ta, O on Bi, Ta on O, Ta on Bi, Bi on O and Bi on Ta. Of the sites of Bi, Ta and O, only three each were calculated. Net charges are in brackets, with any spin. With its electrons paired, each is taken at its usual charges, or, if it has none, at growing charges of both signs, up to one that is too great for it, and beyond 4 only as far as its ions' full charges lead. Unpaired electrons are tried where one of those states has a level for them. A listed state needn't be the defect's stable one anywhere in the gap, and at a high charge may include carriers that the host traps beside it. The supercell has 112 atoms, and its images lie 10.1 Å apart. There, at one mean-value k-point, away from Γ, VASP relaxed 180 defect structures with PBEsol, and then, with r²SCAN, each defect's best at each charge that it held. A relaxation stops, often at its first step in the second functional, once it is predicted to gain under 4 meV more in the first or 8 meV in the second, and that gain is counted. One that runs out of steps may have up to 50 meV left. The size correction (after Kumagai and Oba) uses a static permittivity of 36 to 100 by axis.", "Aligned by the mean electrostatic potential, HSE06's valence-band top lies 0.47 eV below r²SCAN's, and its conduction-band bottom 0.21 eV above r²SCAN's, whose gap is 2.98 eV with the supercell's settings. These values leave out spin–orbit coupling, which narrows the ground state's gap by 0.33 eV. HSE06 can make a gap this wide too narrow, and both limits too hopeful. In our tests the limits were up to 0.7 eV too hopeful in main-group oxides and nitrides, and the gaps fell shortest in salts, while those of titanates and a tantalate were about right. The chemical potentials are bounded by the crystal's competing phases, calculated in our DFT code with r²SCAN at 0 K, and by O₂ at 1000 K and 1 bar, with free energies from CODATA and the NIST-JANAF tables. Any lower form of its own formula is ignored. These energies put the crystal 3 meV per atom above its competing phases of other formulas, which is within the functional's error, so it is taken as level with them, which narrows the chemical potentials' range or fixes them.", "p-type limit: not settled, since the atoms didn't settle around one form of Ta on O (7+), which might pin first. The structures that did settle put it at 1.19 eV or more, counted from the valence-band top into the gap. With the Fermi level at that value, the O vacancy (2+) costs nothing. This is with chemical potentials, counted from the elements at 0 K, of −1.59 eV for Bi, −8.61 eV for Ta and −1.10 eV for O, in equilibrium with O₂ gas at 1000 K and 1 bar, solid Bi₃TaO₇ (structure by analogy) and solid Bi₄Ta₂O₁₁ from the Materials Project.", "In that growth, with the Fermi level at the valence-band top, the formation energies, in the order in which the donors would pin it, are −2.39 eV for the O vacancy (2+), −1.99 eV for Ta on Bi (2+), −4.70 eV for interstitial Ta (5+), −5.63 eV for Ta on O (7+), −3.77 eV for interstitial Bi (5+), −2.19 eV for interstitial Bi (3+), −2.82 eV for interstitial Bi (4+, spin 1/2), −3.21 eV for Bi on O (5+), −2.39 eV for Ta on O (6+, spin 1/2), −0.94 eV for Bi on O (4+, spin 1/2), 0.03 eV for Ta on O (5+), 0.10 eV for the O vacancy (+, spin 1/2), 0.82 eV for Bi on O (3+), 0.88 eV for interstitial Bi (2+, spin 1/2), 2.04 eV for Ta on O (4+, spin 1/2), 2.87 eV for O on Bi (4+, spin 1/2), 3.50 eV for O on Bi (3+), 4.70 eV for Ta on O (3+), 3.38 eV for Bi on O (2+, spin 1/2), 5.46 eV for O on Ta (3+), 4.37 eV for O on Bi (2+, spin 1/2), 5.77 eV for O on Ta (2+, spin 1/2), 7.20 eV for Ta on O (2+, spin 1/2), 5.74 eV for Bi on O (+), 5.87 eV for O on Bi (+), 6.65 eV for O on Ta (+) and 9.77 eV for Ta on O (+). For a lower form of Ta on O (5+) there is only a rough estimate from PBEsol, by which it would pin the Fermi level later. Around the O vacancy (2+), its 4 nearest Bi (at first 2.24 to 2.57 Å away) move about 0.05 Å outwards.", "n-type limit: not settled, since the atoms didn't settle around one form of O on Bi (5−), which might pin first. The structures that did settle put it at 1.10 eV or more, counted from the conduction-band bottom into the gap. With the Fermi level at that value, Bi on Ta (2−) costs nothing. This is with chemical potentials, counted from the elements at 0 K, of 0.00 eV for Bi, −5.96 eV for Ta and −2.16 eV for O, in equilibrium with elemental Bi, solid Bi₃TaO₇ (structure by analogy) and solid Bi₄Ta₂O₁₁ from the Materials Project.", "In that growth, with the Fermi level at the conduction-band bottom, the formation energies, in the order in which the acceptors would pin it, are −2.19 eV for Bi on Ta (2−), −7.04 eV for O on Ta (7−), −2.99 eV for the Bi vacancy (3−), −4.63 eV for the Ta vacancy (5−), −4.41 eV for O on Bi (5−), −1.61 eV for interstitial O (2−), −1.90 eV for the Ta vacancy (4−, spin 1/2), −1.93 eV for O on Ta (5−), 0.32 eV for O on Ta (4−, spin 1/2), 0.44 eV for O on Bi (3−), 0.26 eV for Bi on Ta (−, spin 1/2), 0.95 eV for Bi on O (3−), 2.06 eV for Bi on O (2−, spin 1/2), 3.12 eV for O on Ta (3−), 4.86 eV for Ta on O (4−, spin 1/2), 2.71 eV for O on Bi (2−, spin 1/2), 5.37 eV for Ta on O (3−), 5.39 eV for O on Ta (2−, spin 1/2), 6.37 eV for Ta on O (2−, spin 1/2), 3.55 eV for Bi on O (−), 5.39 eV for O on Bi (−), 8.28 eV for O on Ta (−, spin 1) and 10.45 eV for Ta on O (−). For a lower form of O on Bi (3−) and a lower form of Ta on O (−) there is only a rough estimate from PBEsol, by which each would pin the Fermi level later. Bi on Ta (2−) has 6 O at 2.25 to 2.36 Å, where Ta had 6 O at 1.89 to 2.11 Å, and 2 O atoms have moved 0.8 Å away from the defect's site.", "A hole or an electron in a wide orbital that is made of a band's own states is taken to move with that band's edge from r²SCAN to HSE06. The formation energies above include that change, which is 0.94 eV for O on Bi (+).", "The remaining notes are on the crystal's structure and ground state.", "The ground state's band edges weren't searched for again with spin–orbit coupling, so its gap with that may be too wide.", "Without spin–orbit coupling, a wide gap in r²SCAN of an oxide of Bi is typically within about 10% of the measured edge of absorption."]}, "run_times": {"this_property": ["Our DFT code, r²SCAN single point (56 atoms, 12 k-points): 28 s on 16 vCPUs (AMD EPYC).", "Our DFT code, HSE06 single point with band energies (56 atoms, 9 k-points, bands at 3 k-points): 6.4 min on 32 vCPUs (AMD EPYC).", "Our DFT code, r²SCAN single point with band energies (56 atoms, 32 k-points, bands at 4 k-points): 45 s on 16 vCPUs (AMD EPYC).", "Our DFT code, r²SCAN DFPT Γ-point phonons, permittivity and Born charges with their ground state (56 atoms, 12 k-points, further k-points of its own for the field's response): 12 min on 16 vCPUs (AMD EPYC).", "pydefect, finite-size charge corrections, 231 runs: 2 to 4 s each on 4 vCPUs, summing to 11 min.", "Its runs, timed or not, include those on the perfect crystal, and any on an element, but not those behind its hull of competing phases."]}}